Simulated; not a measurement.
{"formula": "BaCaAu2", "space_group": "Amm2", "property": "Mössbauer parameters", "of": {"nucleus": "197Au"}, "method": {"name": "r²SCAN", "program": "dft", "known_error": "Those of linear gold(I) were 11 to 38% too small, and those of square-planar gold(III) up to 1.9 mm/s off, most of all where the measured one is near zero."}, "notes": ["Spin–orbit coupling is left out, which can move the gradients at and beside Au. In our tests it moved some heavy elements' by next to nothing, and Bi's in Bi₂Se₃ by over half.", "Where the asymmetry is near 1, the signs and Vzz's axis say little.", "The line was fitted to shifts from −1.47 to +2.45 mm/s, so one outside that range may be further off."], "structure": {"cell": {"a": 4.757, "b": 4.248, "c": 11.723}, "sites": [["Ba", "2a", 0, 0, 0], ["Ca", "2b", 0.5, 0, 0.2745], ["Au", "2a", 0, 0, 0.7237], ["Au", "2b", 0.5, 0, 0.5714]], "relaxed_in": "r²SCAN", "starting_structure": "a calculated one from the Alexandria database"}, "values": {"sites": {"Au1": {"isomer_shift_mm_per_s": null, "quadrupole_splitting_mm_per_s": -2.0, "Vzz_1e21_V_per_m2": -17.3, "asymmetry": 0.75, "Vzz_axis": "along a"}, "Au2": {"isomer_shift_mm_per_s": null, "quadrupole_splitting_mm_per_s": 2.61, "Vzz_1e21_V_per_m2": 21.7, "asymmetry": 0.94, "Vzz_axis": "along b"}}}, "ground_state": {"method": "r²SCAN", "program": "dft", "energy_above_hull_meV_per_atom": 47, "magnetic_order": "none"}, "notes_on_the_results": {"notes": ["The parameters are for atoms at rest. Velocities are for the γ ray of 77.3 keV. The splitting has the sign of eQVzz, for the ground level's tabulated quadrupole moment Q of +547 mb (Stone, IAEA, INDC(NDS)-0833, 2021). A site's number counts its element's sites in the structure's order.", "At Au1 the isomer shift comes out as +6.44 mm/s.", "At Au2 the isomer shift comes out as +6.85 mm/s.", "By Löwdin's projections in the DFT code, Au1's d orbitals hold 9.72 electrons, and dxy + dx²−y² − (dxz + dyz)/2 − dz² is 0.00, with z along the axis of Vzz; Au2's d orbitals hold 9.71 electrons, and dxy + dx²−y² − (dxz + dyz)/2 − dz² is 0.00, with z along the axis of Vzz. These counts move charge from anions to cations, so they compare only between sites with like neighbours, and to about 0.03 electron. A positive imbalance makes Vzz more positive, but uneven p orbitals, which aren't counted, often outweigh it.", "The isomer shift is against a source in Pt, from the density at the nucleus by a straight line that is fitted to the measured shifts of 12 sites. It misses those by nearly a fifth of their range, so the shift isn't given as a value."]}, "run_times": {"this_property": ["r²SCAN single point with electric field gradients (4 atoms, 8,712 k-points): 1.9 min on 16 vCPUs (Intel Xeon).", "r²SCAN single point with electric field gradients on a coarser k-mesh as a check (4 atoms, 3,234 k-points): 2.1 min on 4 vCPUs (Intel Xeon).", "r²SCAN single point (4 atoms, 1,920 k-points): 80 s on 4 vCPUs (Intel Xeon).", "Together these used 44 vCPU-minutes."]}}